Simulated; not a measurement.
{"film": "amorphous In–Ta oxide (In:Ta = 5:1)", "defect": "one added H", "series": "Added H atoms in amorphous In–Ta oxide (In:Ta = 5:1), from site to site", "method": "Plane-wave PAW DFT in our DFT code, at the one k-point (¼, ¼, ¼) and at the film's own fixed lattice. r²SCAN found the structures, with the middle of a smooth cutoff at 330 eV in the searches and then at 540 eV. HSE06, DD-PBE0 and HISS are single points at those structures, at 510 eV. DD-PBE0 has 1/ε∞ = 0.243 of exact exchange, by the film's calculated ε∞, and HISS is a double range-separated hybrid. An even number of electrons was relaxed without spin, and then tested for a lower magnetic state in r²SCAN, but in the hybrids' single points only at saddles with a narrow gap, and where Ta has about a fifth or more of r²SCAN's highest filled level. \"HSE06, relaxed\" is no single point, but has each structure converged again in HSE06. At each charge DFT relaxed starting structures about the site, and for a full shell that stayed there a learned potential proposed more. The lowest form at the site was taken, which needn't be the lowest in the cell. Where hops were searched, it then settled, step by step, into any lower minimum that it reaches with its electrons kept, either over less than 0.2 eV or, if that minimum is no hop away, by a way no higher than its lowest hop. Values are for the settled form unless they say otherwise. No search was made for single electrons on one or two Ta ions, which r²SCAN may not hold. H was searched throughout one sphere, of radius 3.5 Å about an O, so its forms lie at different places. At +1 it's a hydroxyl. At −1 it was searched as H⁻ on metal, and separately as a hydroxyl beside two electrons that metals trap within 4.2 Å of the H, and a level takes the lower of those in each method unless it says otherwise. That second search mostly began by drawing two metals together as the O between them made way, or by making room for a lone pair on any Sn, Sb or Ge. It had no learned potential, hops or settling, so how fast its form arises is unknown, and charge 0 wasn't started from it. A formation energy has the Fermi level at the conduction edge, counts O from ½O₂ and H from ½H₂ at rest, and has Kumagai and Oba's correction for a charge's images. A level (q/q′) is the Fermi level at which those charges tie. Levels are counted from the same method's conduction edge in the perfect cell, with its atoms at rest, so a negative one is in the gap and a positive one in the band. That edge is at Γ, from a 2×2×2 mesh. Electrons that spread over more than a quarter of the atoms are the band's, and give no value. Atoms' shares and charges, lengths and harmonic wavenumbers are r²SCAN's. A free energy adds the ideal gas and three modes for each atom that comes or goes, and no other change in the film's vibrations or edges. To see whether the glass itself had relaxed, each full shell's form was undone, with any missing O put back in the best of up to 25 holes. A form one hop away wasn't, and may include such a gain. It's the end of one of the lowest few hops, and others may end lower. A metal counts as bonded to O and to H within 2.65 and 2.45 Å for In and 2.6 and 2.3 Å for Ta. A bond to O is broken or made if it passes that by 0.15 Å on both sides. Coordinates are in Å from the O, the vacant site, the H or the middle of two H.", "film's_making": "The film is modelled by 6 cubic and periodic cells of 160 atoms, with no surface and no hydrogen of their own. They're fully oxidised (In at +3, Ta at +5), so no cation dopes them, and they have no carriers. A learned potential cooled each from a melt, at 30 K/ps from 1,900 to 700 K, at no pressure. Its cations began mixed at random, and cells so small can't show whether they would separate. r²SCAN relaxed the cells to zero pressure, though a cube keeps a shear stress, mostly of 1 to 2 GPa, and aged them: it put a vacancy (neutral, and +2) or a proton at each O, or a hydride beside each metal atom, relaxed, undid that and relaxed again, and kept forms that were over 0.04 eV lower with no O–O or metal–metal bond. A wider search can still find lower ones. A sputtered or ALD film isn't made so, and its structure may differ.", "known_errors": "A random sample of defects was repeated, across some tens of amorphous oxides of In or Sn with various other cations. At the same structures, 34 r²SCAN levels differed in VASP by 0.03 eV, and 70 formation energies by 0.05 (root mean squares; 2 and 4% of the gap). From each method's conduction edge, 136 levels lay on average 0.53 eV higher in r²SCAN than in the RPA with G₀W₀'s edge, and 0.38 higher in HSE06 (20 and 14% of G₀W₀'s gap). DD-PBE0's and HISS's differed from the RPA's by 2 and 4% of it (root mean squares), though their gaps are 19 and 23% wider. None of those was a one-electron level, or that of a hydroxyl's own search. At 16 sites in ten oxides with other cations than In, Ga and Zn, about 50% more starts were added to r²SCAN's search for a hydroxyl at −1. Fourteen kept their energy within 0.05 eV. One came out 0.09 eV higher, and one 0.74 lower, which lowers its level by about a third of r²SCAN's gap. The following tests are of the same methods in amorphous In–Ga–Zn oxides. At 34 sites r²SCAN's search was repeated with twice the effort and another seed. Of their 60 forms, 49 kept their energy within 0.05 eV. Seven came out lower, by up to 0.4 eV (about 30% of r²SCAN's gap), and four higher, by up to 0.75. Forms in five compositions were relaxed again in cells eight times as large, in r²SCAN at the lower cutoff and with no new search. Some bare vacancies then gave their electrons to the band, and fell by 0.4 to 1.5 eV (30% of r²SCAN's gap or more), so the small cell can hold forms that a film wouldn't. They were all three neutral ones whose filled level lay within 0.3 eV of the conduction edge, three of 13 from there to 0.7, and seven of nine at +1 within 0.6, but none of 13 deeper forms. With electrons kept at the defect, 39 levels moved by 0.05 eV (root mean square; 4% of that gap), and 81 formation energies by 0.06, but 20 others, in which more than five atoms move over 0.5 Å, by 0.18 (15%). Those tests were made before the hydroxyl was searched at −1. With about twice the starts its energy stayed within 0.05 eV at 17 of 24 sites, fell at six, by up to 0.3 eV (about 25% of r²SCAN's gap), and rose at one, by 0.4. A site then also starts from the whole cell's other minima, which lowered about one in eight, by a median of 0.3 eV and up to 1.2. Others may be missed by as much. In cells eight times as large, 20 forms with two electrons trapped beside one H were relaxed again too. Five of the nine whose filled level lay over r²SCAN's conduction edge or within 0.3 eV of it gave them to the band, but none of 11 deeper ones. With their electrons kept, their levels moved by 0.05 eV (root mean square; 3% of r²SCAN's gap). With the hydroxyl, 13 r²SCAN levels differed in VASP by 0.02 eV (2% of the gap), and 11 lay on average 0.57 eV over the RPA's, HSE06's 0.36 over, DD-PBE0's 0.04 under and HISS's 0.06 over (19, 12, 1 and 2% of G₀W₀'s gap). The correction for images puts its whole charge at the H, which by a model of two point charges lowers its level by about 0.02 eV.", "lab_check": "Nothing that this method gives for defects in this film has been checked against measurements. Against six measured amorphous oxides with Sn or Mg, HSE06's gaps were on average 31% too narrow, and HISS's and DD-PBE0's 12 and 15% off (root mean squares). What follows is of the same method in oxides of In, Ga and Zn alone. We found no measured thermodynamic level or formation energy of this defect in an amorphous film, so those and their trends with composition are unchecked. r²SCAN and HSE06 make H a shallow donor in crystalline ZnO, In₂O₃ and β-Ga₂O₃, as H or muonium is observed to be, while DD-PBE0 and HISS put its (+1/−1) level 0.3 eV under β-Ga₂O₃'s conduction edge. In dense amorphous InGaZnO₄ each method makes the lowest H⁺ stabler than the lowest H⁻ up to the conduction edge, in all eight cells, and in HSE06 no neutral atom was stable at any of 58 sites, as measured carriers and muons imply. A hydroxyl beside two trapped electrons, which was searched after that check, is stabler than the cell's lowest H⁺ at the edge in one of them in DD-PBE0 and HISS, and in none in r²SCAN or HSE06. With no bar set, H⁻'s filled level there (at the 50 or so sites where it stood out from the valence band) was on average 27% shallower in HSE06 than a measured state that grows with H but may be OH's, and 3 to 6% deeper in HISS and DD-PBE0. Five of hydrogen's harmonic wavenumbers in crystalline ZnO and In₂O₃ were 5.3% from measured ones in r²SCAN (root mean square, with the stretches' anharmonicity taken out), which just misses our bar of 5%. HSE06's gap of amorphous InGaZnO₄ is 21% under measured ones, and DD-PBE0's and HISS's are 8 to 9% over.", "cell": {"atoms": "In50 Ta10 O100", "side_Å": 12.72, "film's_density_g/cm³": 7.25}, "site": "cell 6, site 93, an O that was chosen at random, apart from its cell's others", "cell's_gap_eV": {"r²SCAN": 1.64, "HSE06": 2.59, "DD-PBE0": 3.23, "HISS": 3.5, "HSE06, relaxed": 2.67}, "calculated_static_permittivity_in_the_correction": 18.8, "charges": [{"charge": "+1", "starting_structures": "61, of which 12 went to another place or bonding", "hydrogen_is": "a hydroxyl", "hydrogen": [{"nearest_O_Å": 1.014, "next_O_Å": 1.54, "between_those_O_Å": 2.55, "nearest_O's_metals": "In at 2.16 Å (6 O), In at 2.20 Å (6 O), In at 2.35 Å (6 O)", "Bader_charge_e": 0.63}], "from_the_chosen_site_Å": 2.92, "film's_change": {"furthest_move": "O by 0.50 Å"}, "atoms_within_3.5_Å_xyz": "H 0.00 0.00 0.00; O -0.45 -0.02 -0.91; O 0.73 0.08 1.35; O -0.91 -2.04 1.33; In -1.43 -1.99 -1.03; In -0.93 1.99 -1.53; In 2.66 -0.15 0.55; Ta -0.65 -0.52 2.64; In 1.25 -0.21 -2.52; O -0.94 1.45 2.46; In 0.70 2.51 1.62; O 0.30 -2.26 -2.20; O 0.99 1.95 -2.30; O 2.46 2.03 0.50; O 2.80 -0.86 -1.35; O -0.61 3.31 0.12; O -2.90 1.56 -0.74", "H's_wavenumbers_cm⁻¹": [2726, 1192, 1090], "formation_energy_eV": {"r²SCAN": -0.88, "HSE06": -0.78, "DD-PBE0": -0.48, "HISS": -0.46, "HSE06, relaxed": -0.73}, "of_which_the_images'_correction_in_r²SCAN_eV": 0.08, "to_add_for_a_free_energy_eV": {"for its H, against 0.05 bar of H₂": {"100 °C": 0.43, "250 °C": 0.56}}}, {"charge": "0", "searched_without": "any start from the hydroxyl beside trapped electrons, which with one electron may be a form too, and the lowest", "starting_structures": "2, of which 2 gave electrons to the conduction band", "no_form": "r²SCAN found none here, and the hybrids weren't tried."}, {"charge": "−1", "searched_as": "H⁻ on metal", "starting_structures": "45, of which 7 went to another place or bonding and 7 gave electrons to the conduction band", "hydrogen_is": "H on metal", "hydrogen": [{"nearest_O_Å": 2.273, "its_metals": "In at 1.87 Å (5 O), Ta at 1.92 Å (6 O)", "Bader_charge_e": -0.46}], "from_the_chosen_site_Å": 1.92, "film's_change": {"furthest_move": "O by 0.38 Å"}, "atoms_within_3.5_Å_xyz": "H 0.00 0.00 0.00; In -1.86 0.15 -0.06; Ta 0.80 -0.61 1.63; O 0.62 1.39 1.69; O 0.69 -2.17 0.33; O 1.22 -0.16 -2.01; O -1.13 -1.20 1.81; O 2.42 0.01 0.73; O -1.50 1.40 -1.74; In 0.16 -1.99 -1.92; O -1.92 -1.75 -1.01; O -1.99 2.10 0.73; In 0.56 1.73 -2.44; In 2.21 2.34 0.66; O 0.88 3.14 -0.84", "H's_wavenumbers_cm⁻¹": [1498, 1232, 958], "highest_filled_Kohn–Sham_level_with_over_8%_on_H,_where_near_or_over_the_valence_edge_eV": {"r²SCAN": -1.22, "HSE06": -2.03, "DD-PBE0": -2.67, "HISS": -2.83, "HSE06, relaxed": -2.15}, "formation_energy_eV": {"r²SCAN": 1.4, "HSE06": 1.21, "DD-PBE0": 0.92, "HISS": 0.79, "HSE06, relaxed": 1.15}, "of_which_the_images'_correction_in_r²SCAN_eV": 0.09, "to_add_for_a_free_energy_eV": {"for its H, against 0.05 bar of H₂": {"100 °C": 0.35, "250 °C": 0.47}}}, {"charge": "−1", "searched_as": "a hydroxyl beside two trapped electrons", "starting_structures": "94, of which 40 gave electrons to the conduction band, 12 trapped their charge elsewhere in the film and 9 went to another place or bonding", "hydrogen_is": "a hydroxyl", "hydrogen": [{"nearest_O_Å": 1.038, "next_O_Å": 1.4, "between_those_O_Å": 2.43, "nearest_O's_metals": "In at 2.14 Å (6 O), In at 2.19 Å (6 O), In at 2.19 Å (7 O)", "Bader_charge_e": 0.63}], "trapped_electrons": {"of_the_highest_filled_level": "In with 3 O has 24% (and gains 0.76 e), In with 5 O has 10% (and gains 0.25 e)", "closest_of_those_metals": "In–In at 2.78 Å, against 3.11 in the perfect film"}, "from_the_chosen_site_Å": 2.57, "film's_change": {"furthest_move": "O by 1.95 Å", "move_over_0.5_Å": "7 O and 1 In", "bonds_broken": "5 In–O", "bonds_made": "7 In–O"}, "atoms_within_3.5_Å_xyz": "H 0.00 0.00 0.00; O 0.36 -0.28 0.93; O -0.66 0.30 -1.19; O 2.21 0.46 -1.02; In -0.54 1.40 2.01; In -2.34 -0.77 -0.57; In 0.81 -0.75 -2.31; O -2.16 -0.42 1.53; In 2.49 -0.38 1.07; O -0.23 2.72 0.31; In -0.53 -1.83 2.20; In -1.29 2.33 -1.59; O -1.14 -2.30 -1.96; O 1.83 1.42 2.32; In 1.79 2.70 -0.84", "H's_wavenumbers_cm⁻¹": [2266, 1286, 1198], "trapped_electrons'_Kohn–Sham_level_eV": {"r²SCAN": -0.54, "HSE06": -1.07, "DD-PBE0": -1.69, "HISS": -1.58}, "formation_energy_eV": {"r²SCAN": -0.07, "HSE06": -0.18, "DD-PBE0": -0.48, "HISS": -0.31}, "of_which_the_images'_correction_in_r²SCAN_eV": 0.04, "relaxed_at_+1,_in_r²SCAN_at_the_lower_cutoff": {"over_the_form_given_at_+1_eV": 0.6, "film's_furthest_atom_from_its_first_place_Å": 0.7}}], "level_(+1/−1)_from_the_conduction_edge_eV": {"r²SCAN": 0.4, "HSE06": 0.3, "DD-PBE0": 0.0, "HISS": 0.08}, "that_level_with_each_form_at_−1_eV": {"searched as H⁻ on metal": {"r²SCAN": 1.14, "HSE06": 1.0, "DD-PBE0": 0.7, "HISS": 0.63, "HSE06, relaxed": 0.94}, "searched as a hydroxyl beside two trapped electrons": {"r²SCAN": 0.4, "HSE06": 0.3, "DD-PBE0": 0.0, "HISS": 0.08}}, "stable_charge_at_the_conduction_edge,_before_any_hop": {"r²SCAN": "+1", "HSE06": "+1", "DD-PBE0": "+1", "HISS": "+1"}, "those_methods_agree_on_it": true, "notes": ["In the second form at −1, relaxing in HSE06 led to another structure, with a move of 0.7 Å, so that has no value."], "note_on_the_runs": "A run of rough relaxations has up to four, with the time of all and the steps of the longest.", "run_times": ["rough r²SCAN relaxations of a search, in our DFT code, 59 runs (160 to 161 atoms): 89 to 2,041 s each on 4 vCPUs (AMD EPYC, AMD EPYC 9755, Intel Xeon).", "relaxations with a learned potential, and not DFT, 2 runs (161 atoms): 7 to 9 s each on one shared H100.", "r²SCAN relaxation and single point, in our DFT code, 4 runs (160 to 161 atoms): 304 to 767 s each on 8 vCPUs (AMD EPYC 9755, Intel Xeon).", "single points in HSE06, DD-PBE0, HISS, with the search for lower states, in our DFT code, 4 runs (160 to 161 atoms): 43 to 67 s each on one H100.", "HSE06 relaxation and single point, in our DFT code, 4 runs (160 to 161 atoms): 25 to 34 s each on one H100.", "r²SCAN force constants by finite differences, in our DFT code, 3 runs (161 atoms): 298 to 492 s each on 8 vCPUs (AMD EPYC, AMD EPYC 9755).", "the molecule H₂ in each method, in our DFT code (2 atoms): 69 s on one H200.", "single points in r²SCAN, HSE06, DD-PBE0, HISS, with the search for lower states, in our DFT code (160 atoms): 132 s on one H100.", "single points in HSE06, with the search for lower states, in our DFT code (160 atoms): 41 s on one H100."]}